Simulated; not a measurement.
{"what": "Decomposition of Al(N(CH3)2)2I in the gas", "formula": "AlC4H12N2I", "about": "The first step by which one uncharged molecule falls into two, in the gas, which competes with atomic layer deposition. Routes of several steps, chains of radicals, reactions between molecules and those on surfaces weren't searched, and any of them can be far faster. The molecule is a precursor, a co-reactant or a possible by-product of a cycle that deposits a conductor, and may never have been made. Formulas show which atoms are joined, and no multiple bonds.", "method": {"program": "The DFT code, in Gaussian basis sets, with all electrons and scalar relativity (X2C), but for the values that are marked as in plane waves.", "search": "The learned potential OrbMol-v2 searched each species' shapes, conformers and spins. It also ranked the breaking of every bond outside a ring, and the usual eliminations, in which an atom or group moves through a ring of up to six to another that then leaves. It sought the saddles of up to six with low products. DFT followed the loss of each ligand from a metal, and what the potential found likeliest of the rest. Retro-ene steps, those that break two bonds of a ring, and most within one alkyl group weren't searched.", "structures": "The lowest few forms of each low spin, and the saddles, were relaxed in PBE0-D3(BJ), which also gave the harmonic vibrations. That used x2c-TZVPPall on C and H, and the energies' basis on other atoms.", "energies": "Single points on those structures, each with a search for lower electronic states, in x2c-TZVPPall (quadruple zeta from K on) with added diffuse functions, and with no counterpoise correction. Open shells are unrestricted, and so is a singlet where that lowers it. Each species has the spin that is lowest in ωB97M-V, which is the main method, and a saddle has the molecule's. ωB97M(2) is a double hybrid, which can fail badly for a partly filled d shell.", "CCSD(T)": "On restricted Hartree–Fock orbitals, in x2c-TZVPPall, plus MP2's change on going to x2c-QZVPPall with added diffuse functions. Hf to Hg instead have cc-pwCVTZ-PP and cc-pwCVQZ-PP, with core potentials. The valence is correlated, with any shells just under it. It isn't extrapolated to a complete basis.", "plane_waves": "Four functionals that are used on metals' surfaces are shown for comparison, and enter no rate. They are PAW single points on the same structures and spins, with 10 Å or more between periodic images, and cutoffs centred on 510 or 570 eV. RPBE has no dispersion, and optB88-vdW is close kin to rev-vdW-DF2, so their agreement shows little.", "thermal_terms": "An ideal gas of rigid rotors with unscaled harmonic vibrations, in one conformer. The entropy of modes under about 100 cm⁻¹ is damped by Grimme's formula. All the methods share these terms, and the spin–orbit shift.", "charges_and_bond_orders": "Intrinsic charges come from the DFT code's own form of intrinsic atomic orbitals, and bond orders are Wiberg–Mayer indices in similar orbitals.", "rates": "A channel with a saddle has transition-state theory's rate, with no tunnelling. One without is a rough ceiling, as no path was calculated: the equilibrium constant, times the rate at which its products would rejoin at every collision of hard spheres 5 Å across. That ceiling and kT/h cap every channel. A barrier to rejoining, a change of spin or the need to line up can make the real rate lower by powers of ten. Each is then slowed to 100 Pa of N2 by Lindemann and Hinshelwood's formula, with strong collisions and harmonic states. They're forward rates alone, and an error of 10 kJ/mol changes one 8-fold at 300 °C. The shared entropies' error can be tenfold too, and isn't in the spread."}, "check_against_measurements": "A check on 9 measured activation energies (of β-hydride elimination from alkyls of B, Al and Ga, and of the decay of SiH4, Si2H6 and GeH4) missed its marks, as only 5 gave a saddle in PBE0. With ωB97M-V added for such saddles, 9 of the same cases give one, and ωB97M-V is off by a mean of 10 kJ/mol (6.3%), and most on Si2H6, whose saddle lies under its products. Its changes between like molecules are 83% off, and too few are clear for a verdict. On 36 measured main-group bond enthalpies (nearly all to H, halogens or alkyls, and none of them to Ga or In), ωB97M-V is off by a mean of 10 kJ/mol (3.1%), and passes the marks that were set beforehand. Those had too few cases like this molecule's fastest channel to check it. Against 5 measured rates of silanes' and aluminium alkyls' eliminations at high pressure, the rates were off by a mean factor of 18.1 in ωB97M-V, 19.8 in PBE0-D3(BJ) and 86.0 in r²SCAN-D4. As free-energy barriers, in ωB97M-V, 8 differences between them of over 0.2 eV (0.68 on average) were 29% off, and 100% had the right sign. So ωB97M-V missed our pass mark (tenfold, with differences under 50% off and 85% right in sign). No transition metal's rate was checked, nor the slowing at low pressure.", "searched": {"starts_of_the_molecule": 36, "channels_ranked_by_the_learned_potential": 9, "saddles_sought": 3, "saddles_that_it_found": 3}, "channels": [{"reaction": "Al(N(CH3)2)2I → AlH(N(CH3)2)I + CH3NCH2", "how": "H moves from C to Al through a ring of 4 atoms, and the bond between that Al and N breaks", "products_less_the_molecule": {"enthalpy_at_298_K_kJ_per_mol": {"ωB97M-V": 167.0, "PBE0-D3(BJ)": 175.4, "r²SCAN-D4": 169.8, "ωB97M(2)": 166.2, "CCSD(T)": 165.1}, "agreement": "They agree on its sign, and span 10 kJ/mol, or 6% of ωB97M-V's.", "the_same_in_plane_waves": {"rev-vdW-DF2": 152.6, "r²SCAN+rVV10": 172.3, "optB88-vdW": 153.1, "RPBE": 119.5}, "PBE0-D3(BJ)_entropy_at_298_K_and_1_bar_J_per_mol_K": 172}, "saddle": {"notes": "It's the lowest of 24 tries with the learned potential, refined in PBE0-D3(BJ). Only the potential's own saddle, which lies close by, was followed downhill to both sides.", "over_the_molecule": {"enthalpy_at_298_K_kJ_per_mol": {"ωB97M-V": 174.0, "PBE0-D3(BJ)": 166.9, "r²SCAN-D4": 157.4, "ωB97M(2)": 178.3, "CCSD(T)": 177.2}, "agreement": "They agree on its sign, and span 21 kJ/mol, or 12% of ωB97M-V's.", "the_same_in_plane_waves": {"rev-vdW-DF2": 150.8, "r²SCAN+rVV10": 156.8, "optB88-vdW": 150.9, "RPBE": 150.2}, "spin–orbit_shift_within_those_kJ_per_mol (self-consistent two-component PBE0's)": -0.2, "PBE0-D3(BJ)_entropy_at_298_K_and_1_bar_J_per_mol_K": 8}, "in_PBE0-D3(BJ)": {"imaginary_wavenumber_cm⁻¹": 542, "breaking": [{"bond": "C–H", "length_Å": 1.826, "PBE0_order": 0.25}, {"bond": "Al–N", "length_Å": 1.951, "PBE0_order": 0.47}], "forming": [{"bond": "Al–H", "length_Å": 1.69, "PBE0_order": 0.52}], "atoms_Å": "Al 0.000 0.000 0.000; C 1.449 0.087 -1.711; H 2.284 -0.533 -2.040; H 0.638 0.221 -2.420; H 0.416 -1.263 -1.042; N 1.558 0.936 -0.710; C 2.830 0.982 -0.006; H 3.371 0.031 -0.059; H 2.670 1.224 1.043; H 3.454 1.762 -0.448; C -1.632 2.252 -0.611; H -0.645 2.712 -0.698; H -2.163 2.753 0.212; H -2.185 2.476 -1.534; N -1.516 0.833 -0.400; C -2.794 0.177 -0.295; H -3.387 0.300 -1.213; H -2.671 -0.897 -0.129; H -3.396 0.570 0.537; I 0.573 -0.847 2.285"}}, "forward_rate_at_300_°C": {"log10_per_s_in_100_Pa_of_N2": {"ωB97M-V": -2.5, "PBE0-D3(BJ)": -1.8, "r²SCAN-D4": -1.0, "ωB97M(2)": -2.9, "CCSD(T)": -2.8}, "in_ωB97M-V": {"at_high_pressure": {"log10_per_s": -2.5, "Arrhenius_energy_kJ_per_mol": 176, "log10_of_the_prefactor_per_s": 13.6}, "log10_of_the_share_of_10_Pa_of_this_reactant_that_this_step_alone_would_split_at_equilibrium": -1.0}}}, {"reaction": "Al(N(CH3)2)2I → Al(N(CH3)2)(CH3N)I + CH3", "how": "a covalent bond breaks", "products_less_the_molecule": {"enthalpy_at_298_K_kJ_per_mol": {"ωB97M-V": 362.8, "PBE0-D3(BJ)": 352.9, "r²SCAN-D4": 324.4, "ωB97M(2)": 370.7, "CCSD(T)": 363.8}, "agreement": "They agree on its sign, and span 46 kJ/mol, or 13% of ωB97M-V's.", "the_same_in_plane_waves": {"rev-vdW-DF2": 354.2, "r²SCAN+rVV10": 327.0, "optB88-vdW": 345.5, "RPBE": 308.4}, "spin–orbit_shift_within_those_kJ_per_mol (self-consistent two-component PBE0's)": -0.1, "PBE0-D3(BJ)_entropy_at_298_K_and_1_bar_J_per_mol_K": 192}, "ceiling_on_the_forward_rate_at_300_°C": {"log10_per_s_in_100_Pa_of_N2": {"ωB97M-V": -13.1, "PBE0-D3(BJ)": -12.2, "r²SCAN-D4": -9.6, "ωB97M(2)": -13.8, "CCSD(T)": -13.2}, "in_ωB97M-V": {"at_high_pressure": {"log10_per_s": -13.1, "Arrhenius_energy_kJ_per_mol": 361, "log10_of_the_prefactor_per_s": 19.8}, "log10_of_the_share_of_10_Pa_of_this_reactant_that_this_step_alone_would_split_at_equilibrium": -9.5}}}, {"reaction": "Al(N(CH3)2)2I → Al(N(CH3)2)I + N(CH3)2", "how": "a ligand leaves the metal", "products_less_the_molecule": {"enthalpy_at_298_K_kJ_per_mol": {"ωB97M-V": 380.8, "PBE0-D3(BJ)": 350.5, "r²SCAN-D4": 339.2, "ωB97M(2)": 378.3, "CCSD(T)": 378.6}, "agreement": "They agree on its sign, and span 42 kJ/mol, or 11% of ωB97M-V's.", "the_same_in_plane_waves": {"rev-vdW-DF2": 344.1, "r²SCAN+rVV10": 341.3, "optB88-vdW": 345.6, "RPBE": 299.7}, "spin–orbit_shift_within_those_kJ_per_mol (self-consistent two-component PBE0's)": -0.5, "PBE0-D3(BJ)_entropy_at_298_K_and_1_bar_J_per_mol_K": 194}, "ceiling_on_the_forward_rate_at_300_°C": {"log10_per_s_in_100_Pa_of_N2": {"ωB97M-V": -14.7, "PBE0-D3(BJ)": -12.0, "r²SCAN-D4": -10.9, "ωB97M(2)": -14.5, "CCSD(T)": -14.5}, "in_ωB97M-V": {"at_high_pressure": {"log10_per_s": -14.7, "Arrhenius_energy_kJ_per_mol": 379, "log10_of_the_prefactor_per_s": 19.8}, "log10_of_the_share_of_10_Pa_of_this_reactant_that_this_step_alone_would_split_at_equilibrium": -10.3}}}, {"reaction": "Al(N(CH3)2)2I → Al(N(CH3)2)2 + I", "how": "a ligand leaves the metal", "products_less_the_molecule": {"enthalpy_at_298_K_kJ_per_mol": {"ωB97M-V": 361.6, "PBE0-D3(BJ)": 352.0, "r²SCAN-D4": 345.8, "ωB97M(2)": 362.4, "CCSD(T)": 361.3}, "agreement": "They agree on its sign, and span 17 kJ/mol, or 5% of ωB97M-V's.", "the_same_in_plane_waves": {"rev-vdW-DF2": 336.8, "r²SCAN+rVV10": 347.4, "optB88-vdW": 336.7, "RPBE": 310.8}, "spin–orbit_shift_within_those_kJ_per_mol (self-consistent two-component PBE0's)": -32.2, "PBE0-D3(BJ)_entropy_at_298_K_and_1_bar_J_per_mol_K": 135}, "ceiling_on_the_forward_rate_at_300_°C": {"log10_per_s_in_100_Pa_of_N2": {"ωB97M-V": -16.1, "PBE0-D3(BJ)": -15.2, "r²SCAN-D4": -14.7, "ωB97M(2)": -16.2, "CCSD(T)": -16.1}, "in_ωB97M-V": {"at_high_pressure": {"log10_per_s": -16.1, "Arrhenius_energy_kJ_per_mol": 361, "log10_of_the_prefactor_per_s": 16.8}, "log10_of_the_share_of_10_Pa_of_this_reactant_that_this_step_alone_would_split_at_equilibrium": -10.9}}}], "these_channels_together": {"conditions": "10 Pa of the vapour in 100 Pa of N2. In ωB97M-V at 300 °C the fastest is Al(N(CH3)2)2I → AlH(N(CH3)2)I + CH3NCH2, which has the rate of its saddle. It's for single molecules, with no oligomer counted.", "fastest_of_them_at_300_°C": "the same in every method", "log10_of_the_forward_rate_per_s": {"100 °C": {"ωB97M-V": -11.1, "PBE0-D3(BJ)": -10.1, "r²SCAN-D4": -8.8, "ωB97M(2)": -11.7, "CCSD(T)": -11.5}, "200 °C": {"ωB97M-V": -5.9, "PBE0-D3(BJ)": -5.1, "r²SCAN-D4": -4.1, "ωB97M(2)": -6.4, "CCSD(T)": -6.2}, "300 °C": {"ωB97M-V": -2.5, "PBE0-D3(BJ)": -1.8, "r²SCAN-D4": -1.0, "ωB97M(2)": -2.9, "CCSD(T)": -2.8}, "400 °C": {"ωB97M-V": -0.1, "PBE0-D3(BJ)": 0.4, "r²SCAN-D4": 1.2, "ωB97M(2)": -0.4, "CCSD(T)": -0.4}}, "spread_across_methods_in_powers_of_ten": {"100 °C": 2.9, "200 °C": 2.3, "300 °C": 1.9, "400 °C": 1.6}, "°C_at_which_the_forward_rate_reaches_0.01_per_s": {"ωB97M-V": 320, "PBE0-D3(BJ)": 295, "r²SCAN-D4": 265, "ωB97M(2)": 330, "CCSD(T)": 330}, "°C_at_which_Al(N(CH3)2)2I → AlH(N(CH3)2)I + CH3NCH2_alone_would_split_1%_of_10_Pa_of_its_reactant_at_equilibrium": {"ωB97M-V": 235, "PBE0-D3(BJ)": 260, "r²SCAN-D4": 245, "ωB97M(2)": 230, "CCSD(T)": 230}}, "species": [{"species": "Al(N(CH3)2)2I", "spin_in_ωB97M-V": "singlet", "in_PBE0-D3(BJ)": {"ligands": [{"ligand": "N(CH3)2", "count": 2, "distances_Å": {"Al–N": [1.767]}, "summed_bond_order": 0.89, "intrinsic_charge_e": -0.37}, {"ligand": "I", "count": 1, "distances_Å": {"Al–I": [2.483]}, "summed_bond_order": 1.04, "intrinsic_charge_e": -0.23}], "centre's_charge_e": {"intrinsic": 0.97, "Bader": 2.36}, "dipole_moment_D": 2.17, "highest_filled_level_eV": -6.25, "orbital_gap_eV": 5.71, "zero_point_energy_kJ_per_mol": 436.2, "entropy_at_298_K_J_per_mol_K": 458, "atoms_Å": "Al 0.000 0.000 0.000; C 1.569 0.485 -2.317; H 2.205 -0.266 -2.806; H 1.990 1.472 -2.556; H 0.581 0.422 -2.776; N 1.503 0.257 -0.893; C 2.814 0.223 -0.290; H 3.442 -0.555 -0.746; H 2.748 0.011 0.778; H 3.338 1.180 -0.412; C -1.805 1.475 -1.623; H -0.864 1.924 -1.943; H -2.448 2.287 -1.257; H -2.294 1.048 -2.510; N -1.592 0.484 -0.596; C -2.836 -0.036 -0.079; H -3.415 -0.544 -0.862; H -2.657 -0.754 0.723; H -3.466 0.767 0.326; I 0.137 -1.104 2.220"}}, {"species": "Al(N(CH3)2)2", "spin_in_ωB97M-V": "doublet", "in_PBE0-D3(BJ)": {"ligands": [{"ligand": "N(CH3)2", "count": 2, "distances_Å": {"Al–N": [1.789]}, "summed_bond_order": 0.92, "intrinsic_charge_e": -0.38}], "centre's_charge_e": {"intrinsic": 0.76, "Bader": 1.62}, "atoms_Å": "Al 0.000 0.000 0.000; C -2.365 0.733 1.446; H -3.375 0.369 1.206; H -2.200 1.654 0.884; H -2.362 0.993 2.514; N -1.354 -0.249 1.142; C -1.490 -1.437 1.948; H -0.691 -2.150 1.729; H -1.446 -1.208 3.022; H -2.447 -1.946 1.763; C 0.956 1.771 -2.008; H 1.896 1.406 -1.586; H 0.951 1.518 -3.077; H 0.963 2.867 -1.933; N -0.173 1.197 -1.318; C -1.429 1.620 -1.886; H -1.481 1.390 -2.959; H -1.581 2.704 -1.780; H -2.268 1.117 -1.402"}}, {"species": "I", "spin_in_ωB97M-V": "doublet"}, {"species": "Al(N(CH3)2)I", "spin_in_ωB97M-V": "doublet", "in_PBE0-D3(BJ)": {"ligands": [{"ligand": "N(CH3)2", "count": 1, "distances_Å": {"Al–N": [1.775]}, "summed_bond_order": 0.97, "intrinsic_charge_e": -0.34}, {"ligand": "I", "count": 1, "distances_Å": {"Al–I": [2.51]}, "summed_bond_order": 1.11, "intrinsic_charge_e": -0.22}], "centre's_charge_e": {"intrinsic": 0.56, "Bader": 1.52}, "atoms_Å": "Al 0.000 0.000 0.000; C 2.714 -0.270 0.893; H 3.390 0.586 1.013; H 2.201 -0.430 1.842; H 3.333 -1.153 0.689; N 1.766 -0.040 -0.173; C 2.412 0.171 -1.448; H 1.675 0.345 -2.236; H 3.015 -0.698 -1.741; H 3.081 1.042 -1.419; I -0.983 -0.387 2.277"}}, {"species": "N(CH3)2", "spin_in_ωB97M-V": "doublet", "in_PBE0-D3(BJ)": {"bond_lengths_Å": {"C–H": [1.09, 1.1], "C–N": [1.43]}, "atoms_Å": "C 0.000 0.000 0.000; H 0.303 0.885 -0.580; H 0.842 -0.690 0.051; H -0.813 -0.475 -0.570; N -0.434 0.366 1.310; C -1.540 1.269 1.267; H -2.394 0.826 0.733; H -1.858 1.538 2.274; H -1.280 2.189 0.720"}}, {"species": "Al(N(CH3)2)(CH3N)I", "spin_in_ωB97M-V": "doublet", "in_PBE0-D3(BJ)": {"ligands": [{"ligand": "CH3N", "count": 1, "distances_Å": {"Al–N": [1.755]}, "summed_bond_order": 0.93, "intrinsic_charge_e": -0.38}, {"ligand": "N(CH3)2", "count": 1, "distances_Å": {"Al–N": [1.761]}, "summed_bond_order": 0.88, "intrinsic_charge_e": -0.37}, {"ligand": "I", "count": 1, "distances_Å": {"Al–I": [2.474]}, "summed_bond_order": 1.05, "intrinsic_charge_e": -0.22}], "centre's_charge_e": {"intrinsic": 0.97, "Bader": 2.36}, "atoms_Å": "Al 0.000 0.000 0.000; C -1.843 2.413 -0.322; H -1.933 2.744 0.726; H -1.705 3.319 -0.925; H -2.813 1.957 -0.565; N -0.765 1.528 -0.404; C 0.023 -1.000 -2.618; H -0.649 -1.792 -2.974; H 0.907 -1.002 -3.269; H -0.486 -0.043 -2.756; N 0.387 -1.195 -1.234; C 1.086 -2.435 -1.010; H 1.351 -2.548 0.042; H 2.014 -2.482 -1.596; H 0.473 -3.300 -1.297; I 0.729 -0.330 2.341"}}, {"species": "CH3", "spin_in_ωB97M-V": "doublet", "in_PBE0-D3(BJ)": {"bond_lengths_Å": {"C–H": [1.08]}, "atoms_Å": "C 0.000 0.000 0.000; H 0.208 0.568 0.894; H -0.318 -1.029 0.076; H 0.110 0.460 -0.970"}}, {"species": "AlH(N(CH3)2)I", "spin_in_ωB97M-V": "singlet", "in_PBE0-D3(BJ)": {"ligands": [{"ligand": "N(CH3)2", "count": 1, "distances_Å": {"Al–N": [1.763]}, "summed_bond_order": 0.95, "intrinsic_charge_e": -0.34}, {"ligand": "H", "count": 1, "distances_Å": {"Al–H": [1.572]}, "summed_bond_order": 0.9, "intrinsic_charge_e": -0.22}, {"ligand": "I", "count": 1, "distances_Å": {"Al–I": [2.478]}, "summed_bond_order": 1.09, "intrinsic_charge_e": -0.22}], "centre's_charge_e": {"intrinsic": 0.78, "Bader": 2.26}, "atoms_Å": "Al 0.000 0.000 0.000; C -2.846 -0.015 -0.330; H -3.490 -0.812 0.062; H -3.451 0.900 -0.380; H -2.558 -0.284 -1.347; N -1.681 0.174 0.500; C -2.023 0.535 1.857; H -2.633 -0.241 2.337; H -2.595 1.471 1.890; H -1.123 0.673 2.462; H 1.160 0.248 1.031; I 0.473 -0.644 -2.345"}}, {"species": "CH3NCH2", "spin_in_ωB97M-V": "singlet", "in_PBE0-D3(BJ)": {"bond_lengths_Å": {"C–H": [1.09, 1.1], "C–N": [1.26, 1.44]}, "atoms_Å": "C 0.000 0.000 0.000; H 0.490 0.944 -0.275; H -1.029 0.052 0.350; N 0.572 -1.117 -0.072; C 1.933 -1.149 -0.540; H 2.561 -1.608 0.227; H 1.991 -1.792 -1.421; H 2.336 -0.158 -0.790"}}], "relaxed_again_in_plane_waves": {"method": "From the same search, relaxed in rev-vdW-DF2 with the spin held, and with vibrations by finite differences. Its entropy is harmonic, at 1 bar, with softer modes raised to 50 cm⁻¹.", "species": [{"species": "Al(N(CH3)2)2I", "in_rev-vdW-DF2": {"spin": "singlet", "entropy_at_298_K_J_per_mol_K": 468, "wavenumbers_cm⁻¹_(imaginary_as_negative)": "52 62 93 108 112 176 183 211 230 237 244 276 292 295 378 409 600 692 984 988 1057 1057 1082 1082 1127 1129 1151 1159 1263 1273 1397 1402 1420 1426 1426 1430 1433 1442 1454 1454 1472 1473 2865 2865 2870 2873 2893 2894 2905 2905 3004 3008 3008 3012"}}]}, "run_times": ["search over shapes, conformers and spins, with the learned potential OrbMol-v2, 8 runs (4 to 20 atoms): 14 to 201 s each on 4 vCPUs (AMD EPYC, Intel Xeon).", "rev-vdW-DF2 relaxations and vibrations in plane waves, in the DFT code (20 atoms): 1,872 s on 8 vCPUs (AMD EPYC).", "single points in four functionals in plane waves, in the DFT code, in which at least one calculation stopped for want of memory, 3 runs (20 atoms): 56 to 110 s each on 8 vCPUs (AMD EPYC).", "single points in four functionals in plane waves, in the DFT code, 3 runs (20 atoms): 81 to 121 s each on 16 vCPUs (AMD EPYC).", "PBE0-D3(BJ) relaxations and vibrations, in the DFT code, 3 runs (16 to 20 atoms): 156 to 461 s each on 8 vCPUs (AMD EPYC).", "single points in four functionals, with PBE0's charges and bond orders, in the DFT code, 4 runs (16 to 20 atoms): 71 to 229 s each on 8 vCPUs (AMD EPYC).", "survey of the ways to fall apart, with the learned potential OrbMol-v2 (20 atoms): 68 s on 4 vCPUs (AMD EPYC).", "PBE0 single points without and with spin–orbit coupling, in the DFT code, 2 runs (20 atoms): 12 to 14 s each on 8 vCPUs (AMD EPYC).", "CCSD(T) in a triple-zeta basis, and MP2 in a quadruple-zeta one, in the DFT code, 3 runs (16 to 20 atoms): 232 to 1,135 s each on 32 vCPUs (AMD EPYC).", "PBE0 single points without and with spin–orbit coupling, in the DFT code, 8 runs (1 to 19 atoms): 3 to 165 s each on 4 vCPUs (AMD EPYC).", "CCSD(T) in a triple-zeta basis, and MP2 in a quadruple-zeta one, in the DFT code, 3 runs (11 to 19 atoms): 40 to 1,094 s each on 16 vCPUs (AMD EPYC).", "single points in four functionals in plane waves, in the DFT code, 8 runs (1 to 19 atoms): 67 to 307 s each on 8 vCPUs (AMD EPYC).", "PBE0-D3(BJ) relaxations and vibrations, in the DFT code, 6 runs (1 to 12 atoms): 8 to 275 s each on 4 vCPUs (AMD EPYC).", "single points in four functionals, with PBE0's charges and bond orders, in the DFT code, 6 runs (1 to 12 atoms): 8 to 113 s each on 4 vCPUs (AMD EPYC).", "CCSD(T) in a triple-zeta basis, and MP2 in a quadruple-zeta one, in the DFT code, 2 runs (1 to 4 atoms): 4 to 5 s each on 4 vCPUs (AMD EPYC).", "CCSD(T) in a triple-zeta basis, and MP2 in a quadruple-zeta one, in the DFT code, 2 runs (8 to 9 atoms): 12 to 25 s each on 8 vCPUs (AMD EPYC).", "CCSD(T) in a triple-zeta basis, and MP2 in a quadruple-zeta one, in the DFT code, in which at least one calculation stopped for want of memory (16 atoms): 166 s on 16 vCPUs (AMD EPYC).", "search for a saddle point, with the learned potential OrbMol-v2, 3 runs (20 atoms): 239 to 406 s each on 4 vCPUs (AMD EPYC).", "PBE0-D3(BJ) saddle search and vibrations, in the DFT code (20 atoms): 308 s on 8 vCPUs (AMD EPYC)."]}